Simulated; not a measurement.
{"formula": "Li5TaO5", "space_group": "C2/m", "property": "point defect", "of": {"defect": "O vacancy", "site": ["O", "4i", 0.1569, 0, 0.8177]}, "method": {"name": "HSE06 supercell at one k-point, with the atoms held where r²SCAN left them after a search in PBEsol, and corrected for its size", "program": "VASP 6.6.1, with our DFT code for the band gap and the permittivities, and pydefect 0.10.1 for the correction", "known_error": "Seven anion vacancies' levels were 0.5 eV from measured ones on average."}, "notes": ["Charges from +2 to −2 were calculated, in a supercell of 88 atoms whose images lie 9.7 Å apart. There, at one mean-value k-point, away from Γ, VASP relaxed twelve defect structures with PBEsol, and then, with r²SCAN, the best at each charge that the defect held. A relaxation stops, often at its first step in the second functional, once it is predicted to gain under 4 meV more in the first or 8 meV in the second, and that gain is counted. One that runs out of steps may have up to 50 meV left. The size correction (after Kumagai and Oba) uses a static permittivity of 12 to 33 by axis. Of three sites it is on the one that is lowest at a charge of +2, by 0.67 and 0.79 eV in PBEsol. Its other charges were started only there, and on another site its levels may differ.", "The remaining notes are on the crystal's structure and ground state.", "In a wide-gap oxide of Ti, V, Nb, Ta, Mo or W, the gap in r²SCAN is typically 0 to 15% below the measured edge of absorption, by our tests."], "caution": "Some of these results are doubtful; see the notes after them.", "structure": {"cell": {"a": 9.709, "b": 3.993, "c": 5.794, "beta": 108.64}, "sites": [["Li", "2a", 0, 0, 0], ["Li", "4i", 0.2856, 0, 0.1535], ["Li", "4i", 0.3081, 0, 0.6393], ["Ta", "2c", 0, 0, 0.5], ["O", "2d", 0, 0.5, 0.5], ["O", "4i", 0.1459, 0, 0.3265], ["O", "4i", 0.1569, 0, 0.8177]], "relaxed_in": "r²SCAN", "starting_structure": "a calculated one from the Materials Project"}, "values": {"host_band_gap_eV": 5.37, "stable_charges": [2, 1, 0, -1], "transition_levels": [{"charges": "+2/+1", "above_valence_band_eV": 3.83, "below_conduction_band_eV": 1.54}, {"charges": "+1/0", "above_valence_band_eV": 4.48, "below_conduction_band_eV": 0.89}, {"charges": "0/-1", "above_valence_band_eV": 5.01, "below_conduction_band_eV": 0.36}]}, "ground_state": {"method": "r²SCAN", "program": "our DFT code", "energy_above_hull_meV_per_atom": 4, "magnetic_order": "none"}, "notes_on_the_results": {"notes": ["VASP then ran HSE06 on four of the defect's structures and on the perfect cell, with the atoms held. Those are the states that were stable in r²SCAN or might become so, and the hybrid hasn't tested any other charge. The valence-band top is the perfect cell's highest level, moved by r²SCAN's step from its k-point to the true top, and the gap of 5.4 eV is HSE06's by our DFT code. These values leave out spin–orbit coupling, which narrows the ground state's gap by 0.05 eV.", "As the Fermi level rises through the gap, the defect's charge goes from +2 to +1, then 0, then −1. (+2/+1) lies 3.83 eV above the valence-band top and 1.54 eV below the conduction-band bottom. (+1/0) lies 4.48 eV above the valence-band top and 0.89 eV below the conduction-band bottom. (0/−1) lies 5.01 eV above the valence-band top and 0.36 eV below the conduction-band bottom.", "Counting from the valence-band top, the study from r²SCAN's energies, in the same gap, has (+2/+1) at 3.75 eV; (+1/0) at 4.48 eV; (0/−1) at 4.96 eV.", "At a charge of +2, its 5 nearest Li (at first 1.95 to 2.11 Å away) move about 0.3 Å outwards, and its nearest Ta (at first 1.98 Å away) moves about 0.25 Å outwards. At a charge of +1, with one unpaired electron and 32% of the atoms' spin on one Ta, its 5 nearest Li (at first 1.95 to 2.11 Å away) move about 0.15 Å outwards, and its nearest Ta (at first 1.98 Å away) moves about 0.1 Å outwards. At a charge of 0, its 5 nearest Li (at first 1.95 to 2.11 Å away) move about 0.05 Å outwards, and its nearest Ta (at first 1.98 Å away) moves about 0.05 Å outwards. At a charge of −1, with one unpaired electron and 63% of the atoms' spin on one Ta, its 5 nearest Li (at first 1.95 to 2.11 Å away) move about 0.1 Å outwards, and its nearest Ta (at first 1.98 Å away) moves about 0.1 Å inwards.", "In the study in r²SCAN, the last electron at a charge of −1 is bound hardly more deeply, if at all, than one that traps itself in the perfect crystal, which gains 0.42 eV with its self-interaction avoided. So it may belong or pass to the host, and that charge may not be stable. In such a compound of Ta, HSE06's gap may be too wide as well as too narrow, and the levels' depths err with it.", "The remaining notes are on the crystal's structure and ground state.", "Learned potentials relaxed some other structures of this formula and put them higher, and DFT didn't calculate them, so one may still be lower."]}, "run_times": {"this_property": ["Our DFT code, r²SCAN single point (11 atoms, 100 k-points): 6 s on 4 vCPUs (AMD EPYC).", "Our DFT code, HSE06 single point with band energies (11 atoms, 50 k-points, bands at 5 k-points): 25 s on 16 vCPUs (AMD EPYC).", "Our DFT code, r²SCAN single point with band energies (11 atoms, 240 k-points, bands at 4 k-points): 8 s on 4 vCPUs (AMD EPYC).", "Our DFT code, r²SCAN DFPT Γ-point phonons, permittivity and Born charges with their ground state (11 atoms, 100 k-points, further k-points of its own for the field's response): 19 s on 16 vCPUs (AMD EPYC).", "pydefect, finite-size charge corrections, 17 runs: 2 to 4 s each on 4 vCPUs, summing to 49 s.", "Its runs, timed or not, include those on the perfect crystal, and the semilocal search for the defect's structures."]}}